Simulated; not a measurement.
{"formula": "C16H16O4S", "space_group": "P-1", "property": "electric field gradients and quadrupole couplings", "method": {"name": "r²SCAN+rVV10", "program": "dft", "known_error": "In our tests on 74 crystals, 83 quadrupole couplings of various elements lay typically 10% from the measured ones, and within 25% four times in five, though small ones can be far off."}, "notes": ["The gradients are for atoms at rest. Vzz is the tensor's principal value of largest size. A coupling is the size of eQVzz/h, for the isotope's tabulated quadrupole moment Q (Stone, IAEA, INDC(NDS)-0833, 2021). A site's number counts its element's sites in the structure's order.", "Our tests had no ²H. Where water or a CH₃, NH₃ or NH₄ group turns, a measured coupling is an average, and can be far smaller.", "The remaining notes are on the crystal's structure and ground state.", "In a crystal of molecules, the gap in r²SCAN+rVV10 was typically 35 to 45% narrower than by G₀W₀ in our tests."], "caution": "Some of these results are doubtful; see the notes after them.", "structure": {"cell": {"a": 6.632, "b": 9.877, "c": 10.934, "alpha": 100.08, "beta": 95.87, "gamma": 102.95}, "sites": [["C", "2i", 0.1263, 0.1454, 0.4069], ["C", "2i", 0.1625, 0.1623, 0.8955], ["C", "2i", 0.1755, 0.1812, 0.0253], ["C", "2i", 0.1792, 0.2628, 0.8204], ["C", "2i", 0.1884, 0.305, 0.4457], ["C", "2i", 0.2034, 0.3076, 0.111], ["C", "2i", 0.2203, 0.4106, 0.854], ["C", "2i", 0.2345, 0.4457, 0.092], ["C", "2i", 0.2376, 0.4771, 0.6339], ["C", "2i", 0.2491, 0.4967, 0.9811], ["C", "2i", 0.2448, 0.5058, 0.7697], ["C", "2i", 0.2907, 0.642, 0.9704], ["C", "2i", 0.2887, 0.6463, 0.841], ["C", "2i", 0.3299, 0.7673, 0.07], ["C", "2i", 0.3421, 0.799, 0.4051], ["C", "2i", 0.379, 0.8589, 0.2895], ["H", "2i", 0.0297, 0.8976, 0.5719], ["H", "2i", 0.0737, 0.3536, 0.4035], ["H", "2i", 0.1244, 0.1144, 0.3058], ["H", "2i", 0.1381, 0.0532, 0.8456], ["H", "2i", 0.1642, 0.0859, 0.0635], ["H", "2i", 0.1624, 0.2207, 0.7207], ["H", "2i", 0.1797, 0.7405, 0.3981], ["H", "2i", 0.2048, 0.2983, 0.2083], ["H", "2i", 0.2378, 0.0986, 0.4545], ["H", "2i", 0.2762, 0.927, 0.27], ["H", "2i", 0.2532, 0.5255, 0.1764], ["H", "2i", 0.3428, 0.3501, 0.4229], ["H", "2i", 0.3773, 0.884, 0.4886], ["H", "2i", 0.3761, 0.8851, 0.8901], ["H", "2i", 0.4408, 0.7268, 0.4189], ["H", "2i", 0.4594, 0.08, 0.7051], ["O", "2i", 0.1975, 0.3381, 0.5807], ["O", "2i", 0.2656, 0.5691, 0.5717], ["O", "2i", 0.338, 0.7391, 0.186], ["O", "2i", 0.3555, 0.89, 0.055], ["S", "2i", 0.3403, 0.7955, 0.7761]], "relaxed_in": "r²SCAN+rVV10", "starting_structure": "a measured one from the Crystallography Open Database"}, "values": {"sites": {"C1": {"Vzz_1e21_V_per_m2": 0.49, "asymmetry": 0.4}, "C2": {"Vzz_1e21_V_per_m2": 3.12, "asymmetry": 0.08}, "C3": {"Vzz_1e21_V_per_m2": 3.68, "asymmetry": 0.03}, "C4": {"Vzz_1e21_V_per_m2": 3.67, "asymmetry": 0.22}, "C5": {"Vzz_1e21_V_per_m2": 4.91, "asymmetry": 0.18}, "C6": {"Vzz_1e21_V_per_m2": 3.28, "asymmetry": 0.04}, "C7": {"Vzz_1e21_V_per_m2": 2.95, "asymmetry": 0.25}, "C8": {"Vzz_1e21_V_per_m2": 3.85, "asymmetry": 0.26}, "C9": {"Vzz_1e21_V_per_m2": -3.2, "asymmetry": 0.76}, "C10": {"Vzz_1e21_V_per_m2": 2.93, "asymmetry": 0.3}, "C11": {"Vzz_1e21_V_per_m2": -0.42, "asymmetry": 0.72}, "C12": {"Vzz_1e21_V_per_m2": -0.22, "asymmetry": 0.81}, "C13": {"Vzz_1e21_V_per_m2": 2.69, "asymmetry": 0.92}, "C14": {"Vzz_1e21_V_per_m2": -3.18, "asymmetry": 0.79}, "C15": {"Vzz_1e21_V_per_m2": 0.74, "asymmetry": 0.73}, "C16": {"Vzz_1e21_V_per_m2": 4.74, "asymmetry": 0.09}, "H1": {"Vzz_1e21_V_per_m2": 2.82, "asymmetry": 0.02, "isotope": "2H", "quadrupole_coupling_size_MHz": 0.195, "highest_NQR_line_MHz": 0.147}, "H2": {"Vzz_1e21_V_per_m2": 2.66, "asymmetry": 0.09, "isotope": "2H", "quadrupole_coupling_size_MHz": 0.184, "highest_NQR_line_MHz": 0.142}, "H3": {"Vzz_1e21_V_per_m2": 2.84, "asymmetry": 0.04, "isotope": "2H", "quadrupole_coupling_size_MHz": 0.196, "highest_NQR_line_MHz": 0.149}, "H4": {"Vzz_1e21_V_per_m2": 2.81, "asymmetry": 0.07, "isotope": "2H", "quadrupole_coupling_size_MHz": 0.194, "highest_NQR_line_MHz": 0.149}, "H5": {"Vzz_1e21_V_per_m2": 2.78, "asymmetry": 0.07, "isotope": "2H", "quadrupole_coupling_size_MHz": 0.192, "highest_NQR_line_MHz": 0.148}, "H6": {"Vzz_1e21_V_per_m2": 2.79, "asymmetry": 0.06, "isotope": "2H", "quadrupole_coupling_size_MHz": 0.193, "highest_NQR_line_MHz": 0.148}, "H7": {"Vzz_1e21_V_per_m2": 2.79, "asymmetry": 0.02, "isotope": "2H", "quadrupole_coupling_size_MHz": 0.193, "highest_NQR_line_MHz": 0.146}, "H8": {"Vzz_1e21_V_per_m2": 2.89, "asymmetry": 0.08, "isotope": "2H", "quadrupole_coupling_size_MHz": 0.2, "highest_NQR_line_MHz": 0.154}, "H9": {"Vzz_1e21_V_per_m2": 2.82, "asymmetry": 0.02, "isotope": "2H", "quadrupole_coupling_size_MHz": 0.195, "highest_NQR_line_MHz": 0.147}, "H10": {"Vzz_1e21_V_per_m2": 2.73, "asymmetry": 0.08, "isotope": "2H", "quadrupole_coupling_size_MHz": 0.188, "highest_NQR_line_MHz": 0.145}, "H11": {"Vzz_1e21_V_per_m2": 2.8, "asymmetry": 0.06, "isotope": "2H", "quadrupole_coupling_size_MHz": 0.194, "highest_NQR_line_MHz": 0.148}, "H12": {"Vzz_1e21_V_per_m2": 2.61, "asymmetry": 0.09, "isotope": "2H", "quadrupole_coupling_size_MHz": 0.18, "highest_NQR_line_MHz": 0.139}, "H13": {"Vzz_1e21_V_per_m2": 2.84, "asymmetry": 0.02, "isotope": "2H", "quadrupole_coupling_size_MHz": 0.196, "highest_NQR_line_MHz": 0.148}, "H14": {"Vzz_1e21_V_per_m2": 1.68, "asymmetry": 0.15, "isotope": "2H", "quadrupole_coupling_size_MHz": 0.116, "highest_NQR_line_MHz": 0.091}, "H15": {"Vzz_1e21_V_per_m2": 2.82, "asymmetry": 0.02, "isotope": "2H", "quadrupole_coupling_size_MHz": 0.195, "highest_NQR_line_MHz": 0.147}, "H16": {"Vzz_1e21_V_per_m2": 2.68, "asymmetry": 0.08, "isotope": "2H", "quadrupole_coupling_size_MHz": 0.185, "highest_NQR_line_MHz": 0.142}, "O1": {"Vzz_1e21_V_per_m2": 15.5, "asymmetry": 0.43, "Vzz_axis": "at 34° to its shortest bond (to C)", "isotope": "17O", "quadrupole_coupling_size_MHz": 9.6, "highest_NQR_line_MHz": 2.79}, "O2": {"Vzz_1e21_V_per_m2": -14.2, "asymmetry": 0.1, "Vzz_axis": "at 90° to its shortest bond (to C)", "isotope": "17O", "quadrupole_coupling_size_MHz": 8.81, "highest_NQR_line_MHz": 2.64}, "O3": {"Vzz_1e21_V_per_m2": 15.8, "asymmetry": 0.38, "Vzz_axis": "at 34° to its shortest bond (to C)", "isotope": "17O", "quadrupole_coupling_size_MHz": 9.76, "highest_NQR_line_MHz": 2.85}, "O4": {"Vzz_1e21_V_per_m2": -13.4, "asymmetry": 0.26, "Vzz_axis": "at 89° to its shortest bond (to C)", "isotope": "17O", "quadrupole_coupling_size_MHz": 8.3, "highest_NQR_line_MHz": 2.46}, "S": {"Vzz_1e21_V_per_m2": 17.5, "asymmetry": 0.72, "isotope": "33S", "quadrupole_coupling_size_MHz": 29.4, "highest_NQR_line_MHz": 15.9}}}, "ground_state": {"method": "r²SCAN+rVV10", "program": "dft", "energy_above_hull_meV_per_atom": 193, "magnetic_order": "none"}, "notes_on_the_results": {"notes": ["By Löwdin's projections, O1's p orbital along the axis of Vzz holds 1.28 electrons, and the two across it 1.71 each on average; O2's p orbital along the axis of Vzz holds 1.81 electrons, and the two across it 1.48 each on average; O3's p orbital along the axis of Vzz holds 1.27 electrons, and the two across it 1.71 each on average. These counts move charge from anions to cations, so they compare only between sites with like neighbours, and to about 0.03 electron. In our tests such counts followed large changes of a gradient, but not always those of about 10%.", "Where the asymmetry is near 1, Vzz's sign and axis say little."]}, "run_times": {"this_property": ["r²SCAN+rVV10 single point with electric field gradients (74 atoms, 72 k-points): 66 s on 16 vCPUs (Intel Xeon).", "r²SCAN+rVV10 single point (74 atoms, 72 k-points): 63 s on 16 vCPUs (Intel Xeon).", "Together these used 34 vCPU-minutes."]}}